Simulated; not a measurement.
{"subject": "Segregation of P in place of Co to the coincidence interface of Si-terminated CoSi2(111) with β-Si3N4(0001)", "series": ["Guests in place of Co at the coincidence interface of Si-terminated CoSi2(111) with β-Si3N4(0001), in which the guest changes", "P in place of Co at the interfaces of CoSi2 (fluorite), in which the other material or the faces that meet changes"], "method": "Plane-wave PAW r²SCAN in our DFT code, at a cutoff of 510 eV, with no spin–orbit coupling, zero-point energy or entropy. The periodic cell has 116 sites and one guest for every 0.49 nm² of the interface, 7.5 Å from its images. Its size is fixed, and its second interface, whose atoms are held, is 15.3 Å away across the CoSi2. The learned potential PET-MAD proposed forms at the interface from 24 starts. r²SCAN relaxed 2 of those forms, mostly the likeliest to be lowest. The perfect crystal, in a cell of 96 sites, was searched likewise. Throughout, the perfect crystal included, the guest replaces one Co atom. It may prefer another sort of site, which isn't compared here. A guest beside a vacancy wasn't tried, and a large one may lie lower there. Nor was it tried on the sites of the Si3N4 or inside that, where it may lie lower. Relaxations ran to 0.015 eV/Å, looser than the program's default, on 6 k-points with a Gaussian smearing of 0.25 eV. Each energy is a single point on 42 k-points, at a smearing of 0.15 eV, with a search for lower electronic states, extrapolated to no smearing. In those the program solves a few k-points and interpolates to the rest, which isn't its default, and the search's trials take a coarser mesh. The other cells' meshes are about as dense. The other methods are such single points on r²SCAN's lowest structures, scaled to their own volume of CoSi2: PBEsol (480 eV, lengths × 0.9993) and RPBE (480 eV, lengths × 1.0144). Neighbours are an element's atoms up to 1.25 times as far as its nearest. A segregation energy is a form's energy less that of the guest's lowest form in the perfect crystal, so a negative one means that the interface binds it. Whether the guest would dissolve or precipitate isn't tested.", "known_errors": "In our tests on 6 cases at interfaces, twice the area moved the lowest segregation energy by 0.04 eV on average (8% of the mean size, and at most 0.11 eV), and the change in the work of separation by 0.07 eV on average (8% of the mean size, and at most 0.18 eV). Harder searches on other potentials found a form over 0.05 eV lower, in the bulk or at the interface, in none of 20 random cases, and on the faces in 4 of 20. None of those tests had a compound wire or SiO2. ", "lab_check": "Too few measurements could be compared to pass or fail our segregation energies at interfaces. Against the only one, a loosely measured enthalpy at Al's interface with Al₂O₃, r²SCAN bound the guest too weakly, by 57% of the measured size.", "clean_interface": {"method": "r²SCAN", "surface_cells_of_wire_and_partner": [4, 1], "angle_between_their_shortest_lattice_vectors_deg": 0.0, "wire_strain_percent": 0, "partner_principal_strains_percent": [-1.2, -1.2], "wire_thickness_A": 15.3, "partner_thickness_A": 11.9, "wire_atoms_in_a_full_layer": 12, "wire_atoms_added_at_the_interface": 0, "wires_outer_layers": [{"atoms": 12, "spacing_from_the_partners_first_layer_A": 2.38}], "pairs_across_the_interface": {"Co-N": {"shortest_A": 2.93}, "Co-Si": {"shortest_A": 2.3, "within_2.84_A": {"pairs_per_nm2": 6.1, "mean_A": 2.3}}, "Si-N": {"shortest_A": 1.77, "within_2.18_A": {"pairs_per_nm2": 8.2, "mean_A": 1.8}}, "Si-Si": {"shortest_A": 2.6, "within_2.66_A": {"pairs_per_nm2": 6.1, "mean_A": 2.6}}}, "a_layer_of_the_wire": "It has 3 planes, over which its values are means. The outermost plane is 1.64 Å from the partner's first layer.", "work_of_separation_J_m2": 3.08, "work_of_parting_one_layer_within_the_wire_J_m2": 3.13, "found_by": "learned potentials' searches over translations and the number of the wire's formula units, with the lowest forms relaxed in r²SCAN. The orientation and termination were chosen, and the interface was kept sharp."}, "doubts": ["Some of these results are doubtful; see the notes after them."], "in_the_perfect_crystal": [{"form": "in place of Co", "r²SCAN": {"site_without_the_guest": {"neighbours": "8 Si at a mean 2.30 Å", "Voronoi_volume_A3": 10.6}, "guest_to_neighbours_A": {"Si": [2.45, 2.45, 2.46, 2.46, 2.46, 2.46, 2.46, 2.46]}, "guest_Voronoi_volume_A3": 12.8, "largest_move_of_the_host_A": 0.15, "guest_Bader_charge_e": -1.69}}], "at_the_interface": [{"form": "in place of Co, 1.7 Å from the plane (the roomiest site)", "such_places_per_nm2": 2.04, "r²SCAN": {"site_without_the_guest": {"neighbours": "7 Si at a mean 2.32 Å", "Voronoi_volume_A3": 12.5}, "guest_to_neighbours_A": {"Si": [2.42, 2.43, 2.43, 2.5, 2.5, 2.5, 2.63], "N": [3.28, 3.29, 3.29, 3.7]}, "guest_Voronoi_volume_A3": 15.0, "largest_move_of_the_host_A": 0.16, "guest_Bader_charge_e": -1.34, "segregation_energy_eV": -0.77}}, {"form": "in place of Co, 1.5 Å from the plane (the tightest site)", "such_places_per_nm2": 6.13, "r²SCAN": {"site_without_the_guest": {"neighbours": "8 Si at a mean 2.31 Å and 2 N at a mean 3.04 Å", "Voronoi_volume_A3": 10.7}, "guest_off_that_site_A": 0.51, "guest_to_neighbours_A": {"Si": [2.29, 2.34, 2.39, 2.41, 2.43, 2.52, 2.7], "N": [2.96, 3.16]}, "guest_Voronoi_volume_A3": 13.2, "largest_move_of_the_host_A": 0.48, "guest_Bader_charge_e": -1.79, "segregation_energy_eV": 0.32}}], "lowest_form": {"segregation_energy_eV": {"r²SCAN": -0.77, "PBEsol": -0.71, "RPBE": -0.66}, "agreement": "The methods agree on the sign. In r²SCAN, PBEsol and RPBE the interface binds the guest. They span 0.11 eV, or 14% of the largest.", "second_code": "On the same structures and the relaxations' k-points, VASP's r²SCAN differs from our DFT code's by -0.009 eV, or 1.2% of the value."}, "cohesion": {"method": "The cell is parted between its two materials by 13 Å of vacuum, with a dipole correction, and relaxed. The change in the work of separation is the guest's energy on the faces less that in its lowest form at the interface (Rice and Wang's measure), so a positive one strengthens it and a negative one embrittles it. This is ideal brittle parting, with no plasticity, and it matters only as far as the guest gathers there. r²SCAN relaxed 1 of the potential's forms on the faces. The two materials stay joined at the cell's second interface.", "lab_check": "This sort missed its lab check, of the sign of a guest's effect on adhesion. With the guest in the lowest form that counted on either face, r²SCAN (in some cases r²SCAN+rVV10) had the right sign in 12 of 13 cases where it lowers a measured adhesion, and in 6 of 11 where it raises one (3 of 11 before we found values on oxides' faces unsound, and stopped counting them). With the guest kept on the wire's face those were 9 of 13 and 9 of 11. Most of the measurements are loose, and a bare face can be far more reactive than a real one.", "doubts": ["Some of these results are doubtful; see the notes after them."], "with_the_guest_on_the_face_of_the_wire": {"form": "in place of Co, 0.2 Å beneath the outermost plane of the face of CoSi2", "r²SCAN": {"site_without_the_guest": {"neighbours": "7 Si at a mean 2.29 Å"}, "guest_off_that_site_A": 0.41, "guest_to_neighbours_A": {"Si": [2.39, 2.39, 2.39, 2.55, 2.55, 2.56, 2.87]}, "largest_move_of_the_host_A": 0.22, "guest_Bader_charge_e": -1.33, "change_in_work_function_eV": -0.73, "segregation_energy_eV": -1.14}, "change_in_work_of_separation_eV_per_guest": {"r²SCAN": -0.37, "PBEsol": -0.37, "RPBE": -0.36}, "at_this_coverage": {"r²SCAN": {"J_m2": -0.12, "percent_of_the_clean_work": -3.9}}, "agreement": "The methods agree on the sign. In r²SCAN, PBEsol and RPBE it lowers the work of this parting, which may not be the easiest. They span 0.01 eV, or 3% of the largest."}, "with_the_guest_on_the_face_of_the_other_material": "No form there counted, so there's no value, though that parting may be the easier one.", "notes_on_the_results": {"doubts": ["So its faces are metastable, and the value of a guest that disturbs them is unsure by up to about 0.8 eV."]}}, "structure": {"about": "The lowest form at the interface, relaxed in r²SCAN, in Å, from the guest outwards. The interface is normal to z.", "cell": [[7.517, 0.0, 0.0], [-3.759, 6.51, 0.0], [3.759, -2.17, 27.273]], "atoms": "P 0.00 0.00 0.00; Si 2.12 -0.96 0.67; Si -0.23 2.32 0.67; Si -1.90 -1.36 0.67; Si 2.06 0.99 -1.03; Si -0.18 -2.28 -1.03; Si -1.88 1.29 -1.03; Si 0.00 0.00 -2.63; N 2.35 -0.29 2.28; N -0.92 2.18 2.28; N -1.43 -1.89 2.28; Co 1.75 -3.00 -0.12; Co 1.73 3.02 -0.12; Co -3.48 -0.01 -0.12; N 0.00 0.00 3.70; Co 1.90 1.01 -3.22; Co -0.08 -2.15 -3.22; Co -1.83 1.14 -3.22; Si 1.54 -0.71 3.71; Si -0.16 1.69 3.71; Si -1.39 -0.98 3.71; Si 1.48 -3.29 2.16; Si 2.11 2.93 2.16; Si -3.59 0.37 2.16; Si -3.76 2.17 0.32; Si 3.76 -2.17 -1.00; Si -3.68 -0.03 -2.52; Si -1.89 3.34 -2.52; N 1.38 -2.41 3.66; N 1.40 2.40 3.66; N -2.78 0.01 3.66; Si 0.04 2.18 -4.08; Si 1.87 -1.13 -4.08; Si -1.91 -1.06 -4.08; N -3.76 2.17 2.17; Co 3.76 -2.17 -3.27; N 2.38 -0.24 5.15; N -0.99 2.19 5.15; N -1.41 -1.94 5.15; Si -3.76 2.17 -4.02; Si 1.87 1.07 -5.56; Si -1.88 1.09 -5.56; Si -0.02 -2.17 -5.56; Si 1.37 -3.33 5.13; Si 3.94 0.47 5.13; N 0.00 0.00 6.61; Co 0.00 2.16 -6.35; Co 1.86 -1.09 -6.35; Co -1.89 -1.08 -6.35; N -3.76 2.17 5.11; Si 1.57 -0.68 6.61; Si -0.21 1.70 6.61; Si -1.38 -1.02 6.61; Si -5.71 3.20 -2.52; Si 3.75 -2.17 -5.59; Si -0.01 0.00 -7.10; N 1.39 -2.39 6.59; N 1.37 2.40 6.59; N -2.77 -0.01 6.59; Co -3.77 2.17 -6.31; Si -1.89 3.25 -7.10; Si -3.77 0.00 -7.10; N 2.38 -0.23 8.07; N -1.00 2.19 8.07; N -1.40 -1.95 8.07; Si 5.95 -3.65 5.13; Si 1.37 -3.31 8.05; Si 1.89 -1.06 -8.63; Si -0.04 2.17 -8.63; Si -1.87 -1.11 -8.63; Si 3.95 0.47 8.05; N -3.76 2.17 8.03; Co -0.01 0.00 -9.41; N -0.01 0.00 9.53; Si -5.64 3.25 -7.10; Si -3.76 2.17 -8.61; Si 1.56 -0.69 9.53; Si -0.19 1.70 9.53; Si -1.38 -1.01 9.53; N 1.40 -2.40 9.50; N 1.37 2.41 9.50; N -2.78 -0.02 9.51; Co -3.71 0.01 -9.40; Co -1.92 3.29 -9.40; Si 1.89 1.03 -10.17; Si -1.85 1.12 -10.17; Si -0.06 -2.16 -10.17; Si 5.94 -3.66 8.05; Si 3.75 -2.17 -10.08; N 2.35 -0.24 10.99; N -1.39 -1.92 10.99; N -0.98 2.16 10.99; Co -5.66 3.20 -9.40; Si 1.38 -3.36 10.95; Si 3.91 0.48 10.95; Si -0.01 0.00 -11.75; N -3.76 2.17 10.95; Si -3.59 0.01 -11.66; Si -1.98 3.40 -11.66; N -0.01 0.00 12.50; Si 1.64 -0.76 12.50; Si -0.17 1.81 12.50; Si -1.49 -1.05 12.50; Co 1.99 0.84 -12.51; Co -0.27 -2.15 -12.51; Co -1.74 1.31 -12.51; N 1.41 -2.46 12.39; Si 5.97 -3.63 10.95; Co 3.75 -2.17 -12.33; N 4.67 0.01 12.39; Si -5.72 3.10 -11.66; Si 1.78 -1.26 -13.27; Si 0.19 2.17 -13.27; Si -1.98 -0.91 -13.27; Si -3.76 2.17 -12.91; N 5.18 -4.05 12.39"}, "notes_on_the_results": {"doubts": ["This cell is only 7.5 Å wide, so its energies depend on the coverage. "]}, "run_times": ["relaxations with the learned potential PET-MAD, which propose the guest's sites, 3 runs (96 to 116 atoms): 59 to 310 s each on 16 vCPUs (AMD EPYC).", "r²SCAN relaxation in our DFT code, 10 runs (96 to 116 atoms): 70 to 799 s each on 8 vCPUs (AMD EPYC, Intel Xeon).", "r²SCAN single point, with a search for lower electronic states, in our DFT code, 5 runs (96 to 116 atoms): 358 to 2,945 s each on 8 vCPUs (AMD EPYC, Intel Xeon).", "PBEsol stresses of the perfect crystal, for its lattice, in our DFT code (3 atoms): 6 s on 16 vCPUs (AMD EPYC).", "PBEsol single point, with a search for lower electronic states, in our DFT code, 5 runs (96 to 116 atoms): 203 to 1,764 s each on 8 vCPUs (AMD EPYC, Intel Xeon).", "RPBE stresses of the perfect crystal, for its lattice, in our DFT code (3 atoms): 6 s on 16 vCPUs (AMD EPYC).", "RPBE single point, with a search for lower electronic states, in our DFT code, 5 runs (96 to 116 atoms): 225 to 2,328 s each on 8 vCPUs (AMD EPYC, Intel Xeon).", "r²SCAN single point, with a search for lower electronic states, in our DFT code (116 atoms): 40 s on one H200.", "r²SCAN single point, with a search for lower electronic states, in our DFT code (116 atoms): 35 s on one H100.", "PBEsol single point, with a search for lower electronic states, in our DFT code (116 atoms): 23 s on one H200.", "RPBE single point, with a search for lower electronic states, in our DFT code (116 atoms): 22 s on one H200."]}